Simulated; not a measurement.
{"formula": "Sr4SbPO", "space_group": "I4mm", "property": "lattice thermal conductivity", "of": {"temperature_K": 600}, "method": {"name": "the phonons' Boltzmann equation with three-phonon, four-phonon and isotope scattering, and wave-like tunnelling between branches, on forces from r²SCAN+rVV10", "program": "The DFT code, phono3py 4.13 and FourPhonon 1.3, with our own scripts for the force constants", "known_error": "In our tests near 300 K, some in PBEsol, crystals that were too anharmonic for this method or had imaginary modes came out at 0.3 to 4 times the measured value."}, "notes": ["Sb and P are ordered here on sites with like surroundings, over which a real sample may mix them at random. The conductivity is the ordered model's. Scattering by disorder is left out, so the disordered alloy's may be several times lower, above all where it mixes unlike masses.", "An element's sites are numbered in the order in which the structure lists them.", "Wavevectors q are in the reciprocal axes of the conventional cell.", "The values leave out spin–orbit coupling.", "The remaining notes are on the crystal's structure and ground state.", "The gap in r²SCAN+rVV10 is typically 20 to 30% too narrow, by our tests.", "With spin–orbit coupling a gap in r²SCAN+rVV10 is usually too narrow, so it needn't be nearer the real one than the gap without."], "caution": "Some of these results are doubtful; see the notes after them.", "structure": {"cell": {"a": 4.847, "c": 16.954}, "sites": [["Sr", "2a", 0, 0, 0], ["Sr", "2a", 0, 0, 0.3536], ["Sr", "4b", 0, 0.5, 0.1599], ["Sb", "2a", 0, 0, 0.8045], ["P", "2a", 0, 0, 0.5336], ["O", "2a", 0, 0, 0.1452]], "relaxed_in": "r²SCAN+rVV10", "starting_structure": "a calculated one from the Open Quantum Materials Database"}, "values": {"conductivity_W_per_m_K": null}, "ground_state": {"method": "r²SCAN+rVV10", "program": "dft", "energy_above_hull_meV_per_atom": 2, "magnetic_order": "none"}, "notes_on_the_results": {"notes": ["The conductivity isn't settled, since at 600 K the calculated widths of its phonons are on average 10.5% of their frequencies, and we trust this perturbation theory only up to 8%. Without four-phonon scattering, whose calculated rates are unsure once they are so high, the mean width would be 4.7%. The fitted force constants give no imaginary phonon.", "The solution itself came to 0.83 W/(m K), as a mean over directions. That and the figures below may be far off, and count as no values. In our tests, crystals that were too anharmonic mostly came out at 0.4 to 0.9 times their measured conductivities, but CuI at 4 times. The force constants were fitted to the forces in 148 randomly displaced supercells, with Born charges found by perturbation theory with r²SCAN.", "By direction, the solution came to 0.91 W/(m K) in the plane of a and b, and 0.66 along c.", "The heat capacity is 1.43 MJ/(m³ K). In displacements as large as classical thermal motion's, the cubic forces are 24% of the harmonic ones. The strongest bonds set that figure, which says little of a loosely held atom. Over all the modes, most of which carry little heat, the phonons' widths are on average 10.5% of their frequencies, and would be 4.7% without four-phonon scattering. Four-phonon collisions make 32% of the scattering of those that carry the heat.", "Half of the heat is carried by phonons below 44 cm⁻¹, and nine tenths below 241, in a spectrum that reaches 433. Half is carried by free paths of over 7.1 nm, in modes that hold 0.78% of the heat capacity. Half is carried by phonons that are faster than 2.5 km/s, and half by those that live longer than 2.6 ps. These medians follow whichever modes still carry the heat, so more scattering can raise them.", "By frequency, in steps of 50 cm⁻¹ from zero, the shares of the heat are 54, 20, 7, 5, 4, 1, 1 and 5%, with 3% above 400. By branch, counted from the lowest at each wavevector, the first 6 carry 21, 15, 24, 4, 5 and 2%, and the other 15 together 29%.", "These are the 8 modes with the largest shares of the heat on this mesh of 2,250 wavevectors, each with its number of equivalent wavevectors, its frequency, speed and lifetime, and their joint share: branch 1 at q = (1/15, 0, 0), ×4, 12 cm⁻¹, 2.6 km/s, 54 ps, 4.4%; branch 3 at q = (1/15, 0, 1/5), ×8, 27 cm⁻¹, 4.4 km/s, 10 ps, 3.6%; branch 3 at q = (0, 0, 1/5), ×2, 17 cm⁻¹, 4.4 km/s, 40 ps, 3.5%; branch 1 at q = (1/15, 0, 1/5), ×8, 16 cm⁻¹, 2.6 km/s, 23 ps, 2.9%; branch 3 at q = (1/15, 0, 0), ×4, 21 cm⁻¹, 4.5 km/s, 10 ps, 2.5%; branch 1 at q = (1/15, 1/15, 0), ×4, 17 cm⁻¹, 2.6 km/s, 29 ps, 1.9%; branch 2 at q = (1/15, 0, 1/5), ×8, 16 cm⁻¹, 2.6 km/s, 14 ps, 1.7%; branch 3 at q = (1/15, 0, 2/5), ×8, 39 cm⁻¹, 4.1 km/s, 6.8 ps, 1.7%. The modes nearest Γ also stand for the longer waves that the mesh misses, so their shares, and those of the lowest frequencies, depend on the mesh. The four-phonon rates are sampled at random, so the lifetime and share of a mode that is scattered mostly that way can be far off.", "It would be 49% higher without four-phonon scattering, the same with one isotope of each element, and 1% lower by relaxation times, which treat every collision as resisting the flow. Tunnelling between modes gives 24% of it, or 0.20 W/(m K), which is left out of the shares of the heat above. Our own correction for the longest sound waves, which phono3py's mesh samples poorly, gives 9% of the conductivity. In grains of 100 nm, whose walls scatter every phonon, it is 0.71 W/(m K), or 86% as much. That includes 0.20 W/(m K) of tunnelling, which was calculated again with the walls' scattering added to the modes' widths. Of the heat in those grains, tunnelling aside, half is carried below 64 cm⁻¹ and nine tenths below 348, and the lowest three branches carry 52%. With tunnelling, the conductivity within such a grain is 0.81 W/(m K) along a, 0.81 along b and 0.52 along c. Tunnelling isn't calculated again for the mean values without four-phonon scattering and with one isotope of each element, but is held at 0.20 W/(m K).", "By the fitted force constants, the lowest optical mode at Γ is 64 cm⁻¹, moving the atoms mostly perpendicular to c, with 84% of its kinetic energy on Sr (73% on Sr1 and 10% on Sr3) and 13% on Sb; and the lowest mode of the waves that double the cell, at q = (1/2, 1/2, 0), is 30 cm⁻¹, with 98% of its kinetic energy on Sr (62% on Sr1 and 25% on Sr3). Under 40 cm⁻¹ the fit can be off by tens of cm⁻¹, and can hide a weak instability. A mode can be low because its atoms are heavy, so these shares needn't show which atom is held most loosely.", "At 600 K its phonons are strongly damped. Heat then also shifts their frequencies, which is left out, and can change the value by a third or more.", "A separate calculation of its harmonic spectrum, by frozen waves, found no imaginary mode at its own wavevectors."]}, "run_times": {"this_property": ["Drawing of randomly displaced supercells: 1 s on 4 vCPUs (AMD EPYC).", "r²SCAN+rVV10 single point, 84 runs: from 7 s (21 atoms, 16 k-points) to 31 s (35 atoms, 3×3×3 k-mesh) on 16 vCPUs, summing to 16 min.", "r²SCAN+rVV10 single point, 68 runs: from 16 s (21 atoms, 12 k-points) to 30 s (28 atoms, 2×2×2 k-mesh) on 4 vCPUs (AMD EPYC), summing to 24 min.", "r²SCAN DFPT permittivity and Born charges with their ground state (7 atoms, 72 k-points, 576-point k-mesh for the density and further k-points of its own for the field's response): 2.8 min on 4 vCPUs (AMD EPYC).", "phono3py and FourPhonon, phonon Boltzmann transport with three-phonon scattering and randomly sampled four-phonon processes, after a fit of force constants to given forces (7 atoms, 2,250 three-phonon q-points): 3.7 min on 16 vCPUs (Intel Xeon).", "Together these used 6.9 vCPU-hours."]}}